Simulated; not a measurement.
{"formula": "Ba3SnS4", "space_group": "Pmm2", "property": "large polarons", "method": {"name": "r²SCAN+rVV10, by Fröhlich's model and Feynman's solution of it, from the band masses, the Born charges and the vibrations at Γ, with the response to a field in r²SCAN", "program": "dft", "known_error": "In our tests on six simple semiconductors and halides, the electrons' coupling lay within 20% of the value that follows from measurements in five (listed by Devreese, arXiv:cond-mat/0004497) and was half of it in CuCl (whose measured phonon we took from memory), and holes, edges of d or f bands and compounds of Pb, Bi or Po weren't tested."}, "notes": ["Spin–orbit coupling is left out. Where an edge is made of the levels of Sn, other than s levels, it can change that carrier's mass severalfold, and the other values change with the mass.", "Masses are in electron masses, at the polar phonons' energy from each band edge, and α is the Fröhlich coupling. The model leaves out short-range forces, which can trap a carrier whatever its α.", "Here k is in the reciprocal vectors of the cell that is given."], "caution": "Some of these results are doubtful; see the notes after them.", "values": {"electron_frohlich_coupling": 3.28, "electron_polaron_binding_meV": 87, "electron_polaron_mass_m_e": null, "hole_frohlich_coupling": 2.56, "hole_polaron_binding_meV": 66, "hole_polaron_mass_m_e": 1.1, "mean_longitudinal_polar_phonon_meV": 25}, "structure": {"cell": {"a": 4.433, "b": 12.254, "c": 4.528}, "sites": [["Ba", "1a", 0, 0, 0], ["Ba", "2h", 0.5, 0.2626, 0.5027], ["Sn", "1b", 0, 0.5, 0.9447], ["S", "1c", 0.5, 0, 0.4981], ["S", "1d", 0.5, 0.5, 0.2713], ["S", "2g", 0, 0.2591, 1.0041]], "relaxed_in": "r²SCAN+rVV10", "starting_structure": "a calculated one from the Open Quantum Materials Database"}, "ground_state": {"method": "r²SCAN+rVV10", "program": "dft", "energy_above_hull_meV_per_atom": 53, "magnetic_order": "none"}, "notes_on_the_results": {"notes": ["ε∞ is 6.11 and ε₀ is 31.2, and 1/ε∞ − 1/ε₀, as a mean over directions, is 0.127. The longitudinal polar modes that screen most lie between 9 and 32 meV. One mean stands for them only roughly.", "Electrons, at the zone-boundary point k = (0, 0.5, 0.5): the conductivity mass is 0.62, and α uses ⟨√m⟩² = 1.1. Summed over the polar modes, α is 3.28, and with a mean phonon of 25 meV the length √(ħ/2mω) is 11.8 Å. The polaron is bound by 86.7 meV, and its mass is 2.1. With the band's anisotropy, the coupling adds to the polaron's mass, to first order, as α = 5.16 would in a round band. By direction and band, the masses run from about 0.25 to 24 or more, so one mass stands for them only roughly. The conductivity mass and the polaron's mass are unsure, since they depend on how the band is interpolated and averaged between the calculated directions. The band is no ellipsoid, and by a rough estimate its warping could change the polaron's mass by over a fifth. So the polaron's mass counts as no value.", "Holes, at the zone-boundary point k = (0, 0.5, 0.5): the conductivity mass is 0.59, and α uses ⟨√m⟩² = 0.72. Summed over the polar modes, α is 2.56, and with a mean phonon of 25 meV the length √(ħ/2mω) is 14.5 Å. The polaron is bound by 66.5 meV, and its mass is 1.1. With the band's anisotropy, the coupling adds to the polaron's mass, to first order, as α = 2.98 would in a round band. By direction and band, the masses run from about 0.35 to 1.5 or more, so one mass stands for them only roughly.", "Each band within 0.12 eV of an edge is calculated out to 0.4 Å⁻¹ from it, and interpolated smoothly between the calculated directions. The conductivity mass is from the carriers' mean squared speed in those bands, by Boltzmann's weights. Their kT is set to two fifths of the phonons' energy, so that a parabolic band's current would be carried at that energy.", "For the coupling and the range of masses, a band is taken as a parabola in each direction, which understates α and the polaron's mass where it flattens further out. Where it doesn't reach the phonons' energy, the parabola is fitted where it comes nearest to that, and is rough. In the coupling, a split-off band counts by its Boltzmann factor at 300 K, or is left out if it's over 0.04 eV away and flat in some direction. A polaron's mass is the conductivity mass times the factor that Feynman's whole solution gives for the ellipsoid that best fits its band.", "With so narrow a calculated gap, ε∞ and a light band's mass can be far off, and the polarons' values with them.", "The remaining notes are on the crystal's structure and ground state.", "Learned potentials relaxed some other structures of this formula and put them higher, and DFT didn't calculate them, so one may still be lower.", "At its size, the gap in r²SCAN+rVV10 is typically 20 to 40% too narrow, by our tests, and can be under half the real one."]}, "run_times": {"this_property": ["r²SCAN+rVV10 finite-difference Γ-point phonons with their ground state, 2 runs (8 atoms): 81 s (100 k-points) and 5.2 min (378 k-points) on 16 vCPUs (Intel Xeon).", "r²SCAN DFPT permittivity and Born charges with their ground state (8 atoms, 100 k-points, 400-point k-mesh for the density and further k-points of its own for the field's response): 37 s on 16 vCPUs (Intel Xeon).", "r²SCAN+rVV10 single point with band energies, 3 runs (8 atoms, 100 k-points): from 22 s (bands at 8 k-points) to 30 s (bands at 56 k-points) on 4 vCPUs (Intel Xeon), summing to 76 s.", "Together these used 2.0 vCPU-hours."]}}